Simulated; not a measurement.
{"formula": "Hf2Ni2GaBi", "space_group": "I-42d", "property": "relaxed structure and formation energy", "method": {"name": "r²SCAN", "program": "dft", "known_error": "On alloys and other crystals with few anions or none in our tests, it missed measured formation enthalpies by 0.05 eV per atom and volumes by 1.5% on average. Its competing phases and elements may have used any of our builds. Put on one zero, their energies agreed within 0.13 meV per atom in nine of ten, but about one magnetic run in fifty ended in another state."}, "notes": ["A learned potential took the relaxation's first steps, and DFT finished it. No distortion of lower symmetry was looked for, except any that an order of spins or orbitals brings, so the crystal may be unstable against one.", "The values with spin–orbit coupling rest on a further run, with no atom moved. All the others leave it out. In our tests on four compounds of Pb, formation energies lay 0.12 eV per atom below measured enthalpies on average without the coupling, and 0.03 below with it.", "The hull is built from a list of measured and predicted phases of these elements, in the same method. Most of those were relaxed by a learned potential and then loosely by DFT, which in a few left the potential's cell as it was.", "In our tests the cohesive energies of 22 transition metals missed by 0.4 eV per atom on average, and a compound carries its elements' errors in proportion.", "Without spin–orbit coupling, which lowers free atoms of Tl, Pb, Bi and Po, the cohesive energy is too high.", "Our list of phases has no other structure of this formula, so none was compared.", "Without spin–orbit coupling, the gap in r²SCAN of a compound of Pb, Bi or Po can be far wider than the real one, as it is in PbTe and Bi₂Te₃."], "caution": "Some of these results are doubtful; see the notes after them.", "values": {"formation_energy_eV_per_atom": -0.539, "energy_above_hull_meV_per_atom": 0, "cohesive_energy_eV_per_atom": 5.06, "band_gap_eV": 0.47, "gap_is_direct": true, "least_direct_gap_eV": 0.47, "density_g_per_cm3": 11.4, "volume_Å3_per_atom": 18.27, "magnetic_order": "none", "formation_energy_with_spin_orbit_eV_per_atom": -0.518, "band_gap_with_spin_orbit_eV": 0.43, "least_direct_gap_with_spin_orbit_eV": 0.43, "dimensions_of_bonding": 3, "is_polar": false, "nearest_neighbours_Å": {"Hf–Ni": 2.52, "Ni–Ga": 2.58, "Ni–Bi": 2.64}, "neighbours": {"Hf": "4 Ni (2 at 2.52 and 2 at 2.71 Å), 3 Ga (1 at 2.90 and 2 at 3.02 Å) and 3 Bi (2 at 3.02 and 1 at 3.12 Å)", "Ni": "4 Hf (2 at 2.52 and 2 at 2.71 Å), 2 Ga at 2.58 Å and 2 Bi at 2.64 Å", "Ga": "4 Ni at 2.58 Å and 6 Hf (2 at 2.90 and 4 at 3.02 Å)", "Bi": "4 Ni at 2.64 Å and 6 Hf (4 at 3.02 and 2 at 3.12 Å)"}, "lowest_mixture_of_other_formulas": [{"formula": "HfNiBi", "space_group": "Pmma", "share_of_atoms": 0.5, "formation_energy_eV_per_atom": -0.393, "structure_is_from": "Alexandria"}, {"formula": "HfNiGa", "space_group": "P-62m", "share_of_atoms": 0.5, "formation_energy_eV_per_atom": -0.672, "structure_is_from": "the Materials Project"}], "energy_above_that_mixture_meV_per_atom": -7}, "structure": {"cell": {"a": 6.039, "c": 12.025}, "sites": [["Hf", "8c", 0, 0, 0.2408], ["Ni", "8d", 0.2415, 0.25, 0.125], ["Ga", "4a", 0, 0, 0], ["Bi", "4b", 0, 0, 0.5]], "relaxed_in": "r²SCAN", "before_relaxation": {"source": "a calculated one from the Open Quantum Materials Database", "space_group": "I-42d", "cell": {"a": 6.072, "c": 12.089}, "sites": [["Hf", "8c", 0, 0, 0.2409], ["Ni", "8d", 0.2411, 0.25, 0.125], ["Ga", "4a", 0, 0, 0], ["Bi", "4b", 0, 0, 0.5]]}}, "notes_on_the_results": {"notes": ["With a gap as narrow as this crystal's, r²SCAN can put the wrong valley lowest, as it does in Ge.", "The formation energy is relative to hcp Hf, ferromagnetic fcc Ni, α-Ga and rhombohedral Bi.", "No moments survive from a start with parallel spins.", "The band gap is direct, at Γ.", "Spin–orbit coupling changes the gap by at most a third, and on average narrows the direct gaps by under a third of the least one, so the bands are taken not to be inverted by it."]}, "run_times": {"relaxation_and_ground_state": ["The learned potential PET-OMat, first guess at the structure, which DFT may not use (12 atoms): 8 s on 4 vCPUs (Intel Xeon).", "r²SCAN single point, 4 runs (12 atoms): from 10 s (75 k-points) to 18 s (75 k-points, spin-polarised) on 4 vCPUs (AMD EPYC), summing to 56 s.", "r²SCAN relaxation (12 atoms, 5×5×5 k-mesh, 5 steps): 45 s on 4 vCPUs (Intel Xeon).", "r²SCAN single point with band energies, 2 runs (12 atoms, 5×5×5 k-mesh): 11 s (bands at 11 k-points) and 23 s (bands at 70 k-points) on 4 vCPUs (AMD EPYC).", "r²SCAN+SOC single point with band energies, 2 runs (12 atoms, 75 k-points): 23 s (bands at 9 k-points) and 29 s (with a search for the band edges over many further k-points) on 16 vCPUs (Intel Xeon).", "Together these used 23 vCPU-minutes."]}}